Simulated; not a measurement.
{"formula": "C4H6AgN3O3S", "space_group": "P-1", "property": "band gap", "method": {"name": "HSE06, without phonons or spin–orbit coupling, but for the values that name the coupling", "program": "dft"}, "notes": ["HSE06's band edges were sought on its k-mesh, at points where the ground state's bands lie at or near their edges, and where its own levels pointed to a narrower gap. So a place that symmetry doesn't fix is usually taken from those bands, and is only rough.", "Coordinates of k are in the reciprocal axes of the conventional cell."], "structure": {"cell": {"a": 6.699, "b": 7.77, "c": 8.573, "alpha": 99.92, "beta": 97.25, "gamma": 118.45}, "sites": [["Ag", "2i", 0.0277, 0.019, 0.3134], ["C", "2i", 0.2374, 0.6906, 0.7883], ["C", "2i", 0.2421, 0.7303, 0.626], ["C", "2i", 0.2851, 0.7606, 0.355], ["C", "2i", 0.3314, 0.7564, 0.1913], ["O", "2i", 0.1842, 0.3131, 0.9427], ["O", "2i", 0.2284, 0.0628, 0.9785], ["O", "2i", 0.2738, 0.2917, 0.1888], ["N", "2i", 0.1514, 0.8304, 0.5698], ["N", "2i", 0.1773, 0.8489, 0.4165], ["N", "2i", 0.2295, 0.2234, 0.0364], ["H", "2i", 0.0866, 0.6884, 0.8257], ["H", "2i", 0.2318, 0.5483, 0.7883], ["H", "2i", 0.2309, 0.6015, 0.1117], ["H", "2i", 0.2836, 0.8538, 0.1389], ["H", "2i", 0.3959, 0.8123, 0.8773], ["H", "2i", 0.5156, 0.808, 0.1966], ["S", "2i", 0.366, 0.6495, 0.4881]], "relaxed_in": "r²SCAN+rVV10", "starting_structure": "a measured one from the Crystallography Open Database"}, "values": {"band_gap_eV": 4.16, "gap_type": "indirect", "valence_top_at": "near k = (−0.24, 0.56, 0.28)", "conduction_bottom_at": "zone-boundary point k = (0.5, −0.5, 0)", "least_direct_gap_eV": 4.2, "least_direct_gap_at": "near k = (−0.49, 0.51, 0.23)", "band_gap_with_spin_orbit_eV": 4.14}, "ground_state": {"method": "r²SCAN+rVV10", "program": "dft", "energy_above_hull_meV_per_atom": 458, "band_gap_eV": 2.88, "magnetic_order": "none"}, "notes_on_the_results": {"notes": ["The gap with spin–orbit coupling is HSE06's, less the 0.02 eV that the coupling takes from the gap in r²SCAN on this structure.", "The remaining notes are on the crystal's structure and ground state.", "Its volume ends 8% smaller than in the measured structure from which it began. The calculation leaves out thermal and zero-point expansion."], "on_the_method": {"known_error": "In our tests on crystals other than halides to which it gave 4 to 6 eV, HSE06 missed 14 measured band gaps by 0.4 eV on average, nearly always too narrow, and 28 edges of absorption by as much, either way."}}, "run_times": {"this_property": ["HSE06 single point with band energies (36 atoms, 36 k-points, bands at 9 k-points): 35 s on 32 vCPUs (AMD EPYC).", "r²SCAN single point, 2 runs (36 atoms): 11 s (36 k-points) and 19 s (120 k-points) on 16 vCPUs (AMD EPYC).", "r²SCAN single point with band energies, 3 runs (36 atoms, 36 k-points): from 9 s (bands at 15 k-points) to 20 s (bands at 78 k-points) on 16 vCPUs (AMD EPYC), summing to 43 s.", "r²SCAN+SOC single point with band energies (36 atoms, 36 k-points, with a search for the band edges over many further k-points): 27 s on 16 vCPUs (AMD EPYC).", "Together these used 45 vCPU-minutes.", "Of these, the runs added for a study of the band edges with spin–orbit coupling (methods run: r²SCAN, r²SCAN+SOC) used 27 vCPU-minutes.", "A calculation may also rest on runs that weren't added for it."]}}